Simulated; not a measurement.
{"formula": "Ba8CaAu4", "space_group": "C2/m", "property": "electric field gradients and quadrupole couplings", "method": {"name": "r²SCAN", "program": "dft", "known_error": "These runs use the DFT code's usual PAW data, as the ground state did."}, "notes": ["The gradients are for atoms at rest. Vzz is the tensor's principal value of largest size. A coupling is the size of eQVzz/h, for the isotope's tabulated quadrupole moment Q (Stone, IAEA, INDC(NDS)-0833, 2021). A site's number counts its element's sites in the structure's order.", "Spin–orbit coupling is left out, which can move the gradients at and beside Au. In our tests it moved some heavy elements' by next to nothing, and Bi's in Bi₂Se₃ by over half.", "The gradients are those of the magnetic state, whose order, uneven filling of the orbitals or slight distortion can give a site a gradient or an asymmetry that the structure's symmetry forbids. Where it makes a site's atoms differ, the largest is given. An NQR line leaves out the hyperfine field of that order, which would split it."], "caution": "Some of these results are doubtful; see the notes after them.", "structure": {"cell": {"a": 22.746, "b": 4.728, "c": 15.595, "beta": 130.4}, "sites": [["Ba", "4i", 0.0412, 0, 0.7456], ["Ba", "4i", 0.2987, 0, 0.9304], ["Ba", "4i", 0.3361, 0, 0.6648], ["Ba", "4i", 0.3692, 0, 0.4098], ["Ca", "2a", 0, 0, 0], ["Au", "4i", 0.1462, 0, 0.4623], ["Au", "4i", 0.3317, 0, 0.1685]], "relaxed_in": "r²SCAN", "starting_structure": "a calculated one from the Alexandria database"}, "values": {"sites": {"Ba1": {"Vzz_1e21_V_per_m2": -5.16, "asymmetry": 0.89, "isotope": "137Ba", "quadrupole_coupling_size_MHz": 29.5, "highest_NQR_line_MHz": 16.6}, "Ba2": {"Vzz_1e21_V_per_m2": 1.4, "asymmetry": 0.32, "isotope": "137Ba", "quadrupole_coupling_size_MHz": 7.98, "highest_NQR_line_MHz": 4.06}, "Ba3": {"Vzz_1e21_V_per_m2": 1.23, "asymmetry": 0.1, "isotope": "137Ba", "quadrupole_coupling_size_MHz": 7.01, "highest_NQR_line_MHz": 3.51}, "Ba4": {"Vzz_1e21_V_per_m2": 6.33, "asymmetry": 0.76, "isotope": "137Ba", "quadrupole_coupling_size_MHz": 36.1, "highest_NQR_line_MHz": 19.7}, "Ca": {"Vzz_1e21_V_per_m2": -0.56, "asymmetry": 0.53, "isotope": "43Ca", "quadrupole_coupling_size_MHz": 0.556, "highest_NQR_line_MHz": 0.116}, "Au1": {"Vzz_1e21_V_per_m2": -3.51, "asymmetry": 0.64, "Vzz_axis": "towards a neighbouring Ba", "isotope": "197Au", "quadrupole_coupling_size_MHz": 46.5, "highest_NQR_line_MHz": 24.8}, "Au2": {"Vzz_1e21_V_per_m2": 4.04, "asymmetry": 0.8, "Vzz_axis": "at 50° to its shortest bond (to Ba)", "isotope": "197Au", "quadrupole_coupling_size_MHz": 53.5, "highest_NQR_line_MHz": 29.4}}}, "ground_state": {"method": "r²SCAN", "program": "dft", "energy_above_hull_meV_per_atom": 41, "magnetic_order": "ferromagnetic", "kind_of_order_is_decided_in_this_method": false}, "notes_on_the_results": {"notes": ["By Löwdin's projections in the DFT code, Au1's d orbitals hold 9.69 electrons, and dxy + dx²−y² − (dxz + dyz)/2 − dz² is 0.00, with z along the axis of Vzz; Au2's d orbitals hold 9.70 electrons, and dxy + dx²−y² − (dxz + dyz)/2 − dz² is 0.00, with z along the axis of Vzz. These counts move charge from anions to cations, so they compare only between sites with like neighbours, and to about 0.03 electron. A positive imbalance makes Vzz more positive, but uneven p orbitals, which aren't counted, often outweigh it.", "The gradient at Au1 and Au2 is less sure than the known error says. Those of linear gold(I) were 11 to 38% too small, and those of square-planar gold(III) up to 1.9 mm/s off, most of all where the measured one is near zero.", "At Ba1, Ba2, Ba3, Ba4 and Ca, a coarser mesh of k-points may change the gradient by up to a quarter, or by 0.04 × 10²¹ V/m² where it is small.", "Where the asymmetry is near 1, Vzz's sign and axis say little.", "The remaining notes are on the crystal's structure and ground state.", "The magnetic order is undecided, since no order with opposed spins was tried. DFT often gives a metal weak moments that the real one lacks, so this one's may not be real."]}, "run_times": {"this_property": ["r²SCAN single point with electric field gradients (13 atoms, 320 k-points, spin-polarised): 6.0 min on 16 vCPUs (Intel Xeon).", "r²SCAN single point with electric field gradients on a coarser k-mesh as a check (13 atoms, 180 k-points, spin-polarised): 3.6 min on 16 vCPUs (Intel Xeon).", "r²SCAN single point, 2 runs (13 atoms, 180 k-points, spin-polarised): 7.1 to 50 min each on 16 vCPUs (AMD EPYC).", "Together these used 18 vCPU-hours."]}}